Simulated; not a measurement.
{"formula": "GeV2O6", "space_group": "P-1", "property": "electric field gradients and quadrupole couplings", "method": {"name": "r²SCAN+U (U = 1 eV on V)", "program": "dft", "known_error": "In our tests on 74 crystals, none a known magnet or with a U, 83 quadrupole couplings lay typically 10% from the measured ones, but small ones can be far off, and in four salts with nearly degenerate d orbitals Fe's Mössbauer splittings were mostly 1.6 to 3 times too large."}, "notes": ["The gradients are for atoms at rest. Vzz is the tensor's principal value of largest size. A coupling is the size of eQVzz/h, for the isotope's tabulated quadrupole moment Q (Stone, IAEA, INDC(NDS)-0833, 2021). A site's number counts its element's sites in the structure's order.", "The gradients are those of the magnetic state, whose order, uneven filling of the orbitals or slight distortion can give a site a gradient or an asymmetry that the structure's symmetry forbids. Where it makes a site's atoms differ, the largest is given. An NQR line leaves out the hyperfine field of that order, which would split it.", "The remaining notes are on the crystal's structure and ground state.", "r²SCAN+U can choose the wrong magnetic order, or give one to a crystal that really has none.", "A U can give moments to a compound with one d electron that really has none, as it does the metal SrVO₃, and VO₂, whose ions really pair."], "caution": "Some of these results are doubtful; see the notes after them.", "values": {"sites": {"Ge": {"Vzz_1e21_V_per_m2": -3.59, "asymmetry": 0.58, "isotope": "73Ge", "quadrupole_coupling_size_MHz": 17.0, "highest_NQR_line_MHz": 2.76}, "V": {"Vzz_1e21_V_per_m2": 3.65, "asymmetry": 0.26, "Vzz_axis": "at 36° to its shortest bond (to O)", "isotope": "51V", "quadrupole_coupling_size_MHz": 4.59, "highest_NQR_line_MHz": 0.976}, "O1": {"Vzz_1e21_V_per_m2": 5.36, "asymmetry": 0.8, "isotope": "17O", "quadrupole_coupling_size_MHz": 3.32, "highest_NQR_line_MHz": 0.906}, "O2": {"Vzz_1e21_V_per_m2": -2.18, "asymmetry": 0.98, "isotope": "17O", "quadrupole_coupling_size_MHz": 1.35, "highest_NQR_line_MHz": 0.358}, "O3": {"Vzz_1e21_V_per_m2": -10.5, "asymmetry": 0.25, "isotope": "17O", "quadrupole_coupling_size_MHz": 6.48, "highest_NQR_line_MHz": 1.92}}}, "structure": {"cell": {"a": 2.872, "b": 4.644, "c": 7.082, "alpha": 87, "beta": 80.5, "gamma": 88.59}, "sites": [["Ge", "1a", 0, 0, 0], ["V", "2i", 0.327, 0.4679, 0.3147], ["O", "2i", 0.0678, 0.3112, 0.8108], ["O", "2i", 0.2268, 0.7052, 0.5499], ["O", "2i", 0.4414, 0.1736, 0.1258]], "relaxed_in": "r²SCAN+U (U = 1 eV on V)", "starting_structure": "a calculated one from the Alexandria database"}, "ground_state": {"method": "r²SCAN+U", "program": "dft", "energy_above_hull_meV_per_atom": 58, "magnetic_order": "ferromagnetic", "kind_of_order_is_decided_in_this_method": false}, "notes_on_the_results": {"notes": ["By Löwdin's projections, V's d orbitals hold 3.15 electrons, and dxy + dx²−y² − (dxz + dyz)/2 − dz² is +0.38, with z along the axis of Vzz. These counts move charge from anions to cations, so they compare only between sites with like neighbours, and to about 0.03 electron. A positive imbalance makes Vzz more positive, but uneven p orbitals, which aren't counted, often outweigh it.", "Where the asymmetry is near 1, Vzz's sign and axis say little.", "The remaining notes are on the crystal's structure and ground state.", "The magnetic order is undecided, since the lowest states are too close to rank with confidence.", "The gap depends on the order: in r²SCAN+U and on the same k-points, another state, with opposed spins and no net moment, has a gap that is 0.18 eV wider.", "The electrons with a U may settle in several states, and this is the lowest that a search found in this cell."]}, "run_times": {"this_property": ["r²SCAN+U single point with electric field gradients (9 atoms, 416 k-points, spin-polarised): 19 s on 16 vCPUs (AMD EPYC).", "r²SCAN+U single point (9 atoms, 416 k-points, spin-polarised): 27 s on 16 vCPUs (Intel Xeon).", "Together these used 12 vCPU-minutes."]}}